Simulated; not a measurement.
{"formula": "MnPS3", "space_group": "C2/m", "property": "relaxed structure and ground state", "method": {"name": "revPBE", "program": "dft", "in_general": "The crystal is relaxed with density functional theory in a plane-wave PAW code, using revPBE, a GGA functional, with spin. DFT starts from a learned potential's guess (PET-MAD or PET-OMat) where that lies near the starting structure, and from the starting structure too where the guess goes far. A few collinear magnetic orders are tried wherever a moment survives, and the relaxation keeps the starting symmetry unless such an order lowers it. All this is at 0 K, for perfectly ordered crystals, without zero-point energy, spin–orbit coupling, a Hubbard U or long-range dispersion forces."}, "caution": "Some of these results are doubtful; see the notes after them.", "values": {"volume_Å3_per_atom": 29.4, "density_g_per_cm3": 2.06, "formation_energy_eV_per_atom": -0.404, "band_gap_eV": 1.5, "least_direct_gap_eV": 1.54, "magnetic_order": "antiferromagnetic", "net_spin_moment_μB_per_formula_unit": 0.0, "largest_atomic_spin_moment_μB": 4.26}, "structure": {"cell": {"a": 6.13, "b": 10.617, "c": 9.602, "beta": 109.79}, "sites": [["Mn", "4g", 0, 0.1667, 0], ["P", "4i", 0.4349, 0, 0.8773], ["S", "4i", 0.2716, 0, 0.1802], ["S", "8j", 0.2575, 0.338, 0.1802]], "relaxed_in": "revPBE", "starting_structure": "a calculated one from the Materials Project", "before_relaxation": {"space_group": "C2/m", "cell": {"a": 6.076, "b": 10.515, "c": 7.053, "beta": 106.48}, "sites": [["Mn", "4g", 0, 0.1668, 0], ["P", "4i", 0.4462, 0, 0.8378], ["S", "4i", 0.2564, 0, 0.2391], ["S", "8j", 0.2405, 0.3387, 0.2391]]}}, "notes_on_the_results": {"notes": ["Relaxed MnPS₃: space group C2/m, 10 atoms in the primitive cell, 29.40 Å³ per atom, 2.06 g/cm³", "Neighbours: Mn has 6 S at 2.64 Å [MnS₆ octahedron, angles 86 to 96°]. P has 3 S at 2.05 Å and 1 P at 2.22 Å. S1 has 1 P at 2.05 Å and 2 Mn at 2.64 Å. S2 has 1 P at 2.05 Å and 2 Mn at 2.64 Å. The shortest Mn–Mn distance is 3.54 Å.", "The strongest bonds, judged by their lengths, form layers, and the shortest contact between those is S–S at 5.82 Å.", "DFT ends in this structure from a learned potential's guess, which lay near the starting structure.", "Formation energy: −0.404 eV per atom, from α-Mn (space group I-43m, taken as ferrimagnetic, unlike the real metal), black P (space group Cmce; measured enthalpies usually start from red P or else from white P, which lies higher) and orthorhombic S₈ (space group Fddd).", "Magnetism: antiferromagnetic, with no net moment. Spins are opposed in all of the Mn–Mn pairs at 3.54 Å. The spins form alternating (010) layers, 1.8 to 3.5 Å apart. The moments within atomic spheres, whose radii are about 0.4 of each atom's shortest bond and so grow with it, are Mn ±4.26 μB.", "This is the lowest state found from 15 collinear starts. On the structure relaxed from parallel spins, rougher runs with fewer k-points give the states these energies in meV per Mn, by the share of Mn–Mn pairs that are opposed: this order (all at 3.55 Å and all at 9.22 Å), −76; all at 3.55 Å and none at 9.22 Å, −76; 1/3 at 3.55 Å and half at 9.22 Å, −47; 1/3 at 3.55 Å and none at 9.22 Å, −47; parallel, 0. With each relaxed and with the full k-points, this state lies 78 meV per Mn below parallel spins. The list leaves out further states, from −46 up.", "Band gap (revPBE): 1.50 eV, indirect, from a point near k = (0.39, 0, −0.44) to a point near k = (0.33, 1, 0.08). The least direct gap is 1.54 eV, at a point near k = (0.33, 1, −0.25). Here k is in the reciprocal axes of the conventional cell."], "on_the_method": {"caveats": ["Its layers, chains or molecules are all but unbound in this functional, so its volume probably depends on where the relaxation stopped."]}}, "run_times": {"this_calculation": ["revPBE single point, 16 runs (spin-polarised): from 6 s (10 atoms, 45 k-points, light settings) to 29 s (10 atoms, 180 k-points, light settings) on 4 vCPUs, summing to 4.3 min.", "revPBE single point, 5 runs (20 atoms, spin-polarised, light settings): from 5 s (24 k-points) to 7 s (96 k-points) on 16 vCPUs (AMD EPYC), summing to 27 s.", "revPBE relaxation, 4 runs (10 atoms, spin-polarised): from 8 s (144 k-points, 2 steps) to 31 s (80 k-points, 23 steps) on 16 vCPUs, summing to 61 s.", "revPBE relaxation (10 atoms, 30 k-points, spin-polarised, 17 steps): 82 s on 4 vCPUs (Intel Xeon).", "revPBE single point with band energies, 2 runs (10 atoms, 135 k-points, spin-polarised): 11 s (bands at 48 k-points) and 26 s (bands at 66 k-points) on 16 vCPUs (AMD EPYC).", "Together these used 56 vCPU-minutes."]}}